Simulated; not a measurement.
{"formula": "YTiNi", "space_group": "P4/nmm", "property": "relaxed structure and formation energy", "method": {"name": "r²SCAN", "program": "dft", "known_error": "On alloys and other crystals with few anions or none in our tests, it missed measured formation enthalpies by 0.05 eV per atom and volumes by 1.5% on average. Its competing phases and elements may have used one too. Put on one zero, their energies agreed within 0.13 meV per atom in nine of ten, but about one magnetic run in fifty ended in another state."}, "notes": ["A learned potential took the relaxation's first steps, and DFT finished it. No distortion of lower symmetry was looked for, except any that an order of spins or orbitals brings, so the crystal may be unstable against one.", "The hull is built from a list of measured and predicted phases of these elements, in the same method. Most of those were relaxed by a learned potential and then loosely by DFT, which in a few left the potential's cell as it was.", "In our tests the cohesive energies of 22 transition metals missed by 0.4 eV per atom on average, and a compound carries its elements' errors in proportion.", "The states at the Fermi level are averaged over about 0.1 eV.", "Our list of phases has no other structure of this formula, so none was compared."], "values": {"formation_energy_eV_per_atom": -0.306, "energy_above_hull_meV_per_atom": 0, "cohesive_energy_eV_per_atom": 4.79, "band_gap_eV": 0.0, "states_at_fermi_level_per_eV_per_atom": 0.99, "unenhanced_sommerfeld_coefficient_mJ_per_K2_per_mol_of_atoms": 2.34, "density_g_per_cm3": 5.59, "volume_Å3_per_atom": 19.37, "magnetic_order": "none", "dimensions_of_bonding": 3, "is_polar": false, "nearest_neighbours_Å": {"Ti–Ni": 2.45, "Y–Ni": 2.76}, "neighbours": {"Y": "5 Ni (1 at 2.76 and 4 at 3.27 Å), 4 Ti at 3.17 Å and 4 Y at 3.44 Å", "Ti": "4 Ni at 2.45 Å, 4 Ti at 3.05 Å and 4 Y at 3.17 Å [distorted cuboctahedron]", "Ni": "4 Ti at 2.45 Å and 5 Y (1 at 2.76 and 4 at 3.27 Å)"}, "shortest_distances_of_other_pairs_Å": {"Ni–Ni": 3.83}, "lowest_mixture_of_other_formulas": [{"formula": "Y3Ni", "space_group": "Pnma", "share_of_atoms": 0.444, "formation_energy_eV_per_atom": -0.206, "structure_is_from": "the Materials Project"}, {"formula": "Ti2Ni", "space_group": "Fd-3m", "share_of_atoms": 0.333, "formation_energy_eV_per_atom": -0.28, "structure_is_from": "the Materials Project"}, {"formula": "TiNi", "space_group": "Cmcm", "share_of_atoms": 0.222, "formation_energy_eV_per_atom": -0.4, "structure_is_from": "the Materials Project"}], "energy_above_that_mixture_meV_per_atom": -33}, "structure": {"origin_choice": 2, "cell": {"a": 4.316, "c": 6.237}, "sites": [["Y", "2c", 0.25, 0.25, 0.3726], ["Ti", "2a", 0.75, 0.25, 0], ["Ni", "2c", 0.25, 0.25, 0.8146]], "relaxed_in": "r²SCAN", "before_relaxation": {"source": "a calculated one from the Alexandria database", "space_group": "P4/nmm", "origin_choice": 2, "cell": {"a": 4.327, "c": 6.299}, "sites": [["Y", "2c", 0.25, 0.25, 0.3711], ["Ti", "2a", 0.75, 0.25, 0], ["Ni", "2c", 0.25, 0.25, 0.8119]]}}, "notes_on_the_results": {"notes": ["The formation energy is relative to hcp Y (ferromagnetic in r²SCAN, unlike the real metal; the moments lower it by about 40 meV per atom), ω-Ti (lower in r²SCAN than its usual form) and ferromagnetic fcc Ni.", "The relaxed crystal is itself among the listed phases, one from Alexandria.", "No lower state came from starting with parallel or opposed spins. The first, coarse run had moments, which died in the relaxation."]}, "run_times": {"relaxation_and_ground_state": ["The learned potential PET-OMat, first guess at the structure, which DFT may not use (6 atoms): 8 s on 4 vCPUs (AMD EPYC).", "r²SCAN single point, 16 runs: from 8 s (6 atoms, 392 k-points, light settings) to 27 s (12 atoms, 196 k-points, spin-polarised, light settings) on 4 vCPUs (AMD EPYC), summing to 4.7 min.", "r²SCAN single point, 2 runs (12 atoms, spin-polarised, light settings): 12 s (200 k-points) and 17 s (250 k-points) on 16 vCPUs (AMD EPYC).", "r²SCAN relaxation, 2 runs (6 atoms, 360 k-points, spin-polarised, 4 steps): 13 to 15 s each on 16 vCPUs (AMD EPYC).", "r²SCAN single point with band energies (6 atoms, 392 k-points, bands at 186 k-points): 14 s on 4 vCPUs (AMD EPYC).", "Together these used 35 vCPU-minutes."]}}